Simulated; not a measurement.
{"series": "Pairs of a vacancy of Te with a defect on a site of Cd in zinc-blende CdTe, at the charge -1", "what_changes": "the partner", "about": "These values are gathered from the members' own records, and the series may have further members that aren't given here. A pair of members is compared in the methods that have both. The methods disagree on it if two put it in opposite orders, each by more than any stated margin, and it's otherwise too close to tell if one is within that margin. Signs are counted likewise. A percentage is null where the mean size is within the margin. Agreement between methods doesn't show that they're right.", "quantities": [{"quantity": "the relaxation volume with the Fermi level tied to the valence band's edge, in Å³", "methods_and_checks": ["Plane-wave PAW DFT, from supercells' stresses, with each method on its own lattice. Against measurements, and as a share of their mean size, HSE06 missed the volumes of 12 dopants in Si, Ge, GaAs and diamond by 20% on average, the pressure shifts of 16 levels in Si, Ge, GaAs and InP by 19%, and the traceless dipoles of 6 defects in Si and diamond by 26%, with every clear sign right. Most of those levels' shifts are largely the band's own. No other host was checked, and so no oxide or nitride."], "members": [{"member": "Ag on a site of Cd", "HSE06": -27.7, "DD-r²SCAN": -31.0, "r²SCAN": -32.4}, {"member": "In on a site of Cd", "HSE06": -26.1, "DD-r²SCAN": -30.6, "r²SCAN": -32.6}, {"member": "Na on a site of Cd", "HSE06": -30.8, "DD-r²SCAN": -33.2, "r²SCAN": -34.9}], "agreement": {"margin": 0.7, "all methods": {"on_each_member's_sign": {"agree": 3, "disagree": 0}, "on_each_pair's_order": {"agree": 2, "disagree": 0, "too_close_to_tell": 1}}, "DD-r²SCAN against HSE06": {"on_each_member's_sign": {"agree": 3, "disagree": 0}, "on_each_pair's_order": {"agree": 2, "disagree": 0, "too_close_to_tell": 1}, "mean_difference": -3.4, "mean_absolute_difference_as_percent_of_the_mean_size": 12.1, "mean_absolute_difference_in_changes_between_members_as_percent_of_their_mean_size": 44.7}, "r²SCAN against HSE06": {"on_each_member's_sign": {"agree": 3, "disagree": 0}, "on_each_pair's_order": {"agree": 2, "disagree": 0, "too_close_to_tell": 1}, "mean_difference": -5.1, "mean_absolute_difference_as_percent_of_the_mean_size": 18.1, "mean_absolute_difference_in_changes_between_members_as_percent_of_their_mean_size": 51.1}}}]}